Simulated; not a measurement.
{"formula": "CsNpVI6", "space_group": "P312", "property": "magnetic ordering temperature, exchange couplings and magnons", "method": {"name": "r²SCAN+U (U = 1 eV on Np and 1 eV on V) fit to collinear orders' energies, with a classical Monte Carlo", "program": "The DFT code and UppASD 6.0.2", "known_error": "On oxides and fluorides with a U it was mostly too low, and came within a quarter of the measured ordering temperature for 7 of 9 in our first test but only 1 of 11 in a second, where it gave 0.1 to 2 times the measured one, and it was far too high for a ferromagnetic iodide."}, "notes": ["These values belong to the calculated collinear order, which may well not be the real one, and another order would have others.", "The couplings are from the energies of collinear orders, with the relaxed crystal held. 13 runs were made, in cells of up to 18 atoms. The k-meshes have 12 to 27 points.", "The Curie–Weiss temperature is much rougher than an ordering temperature, and can have the wrong sign where couplings compete.", "With a U the couplings and magnons may still be too strong. Classical spins order too low, which can hide that in the temperature.", "The remaining notes are on the crystal's structure and ground state.", "The ground state's moments on neptunium are the spins alone, without the orbital moments that spin–orbit coupling brings. The real moments on neptunium, and their order, may be quite different, or they may vanish.", "In our tests on five chlorides and bromides, the gap in r²SCAN with a U was up to 1.5 eV too narrow.", "r²SCAN+U can choose the wrong magnetic order, or give one to a crystal that really has none."], "caution": "Some of these results are doubtful; see the notes after them.", "values": {"curie_temperature_K": null}, "structure": {"cell": {"a": 7.698, "c": 8.867}, "sites": [["Cs", "1a", 0, 0, 0], ["Np", "1d", "1/3", "2/3", 0.5], ["V", "1f", "2/3", "1/3", 0.5], ["I", "6l", 0.3713, 0.0226, 0.6957]], "relaxed_in": "r²SCAN+U (U = 1 eV on Np and 1 eV on V)", "starting_structure": "a calculated one from the Alexandria database"}, "ground_state": {"method": "r²SCAN+U", "program": "dft", "energy_above_hull_meV_per_atom": 39, "magnetic_order": "ferromagnetic", "kind_of_order_is_decided_in_this_method": false}, "notes_on_the_results": {"notes": ["Because of the f moments of Np, none of the figures below is given as a value.", "They are fitted to E = −Σ J e·e over pairs of unit vectors, so a positive J favours parallel spins. There are 6 couplings, out to 8.9 Å, which take in those of longer bonds. Of the couplings, 1 is too small to tell from none, and taken as none. The fit misses the energies by 0.00 meV per spin, where those energies span 13 meV per spin. The spins are Np 4.0 and V 3.0 μB, by the orders' net moments. Spin–orbit coupling is left out, and the functional describes the f moments of Np badly, so what follows may be far from the truth. One of the orders lies 8.1 meV per spin below the calculated order.", "The chief couplings in meV, each with the first atom's number of such neighbours: Np–V −1.26 (3 at 4.44 Å), +2.83 (3 at 8.89 Å); Np–Np +0.01 (6 at 7.70 Å); V–V −2.79 (6 at 7.70 Å), −0.01 (2 at 8.87 Å).", "All of one atom's couplings add up to: Np +4.75, V −12.0 meV.", "Cooled in UppASD, the model ends in another collinear order, 8.1 meV per spin below this order. In that state the Np–V pairs at 4.44 Å that are parallel in this order have a mean cosine of −0.33, and the V–V pairs at 7.70 Å that are parallel in this order have a mean cosine of −0.33.", "In a classical Monte Carlo (UppASD) the cooled state orders at 22 K, against 50 K in mean field. That state isn't the collinear order that was calculated. In one direction its order has next to no stiffness, since its layers or chains are hardly coupled or since couplings cancel, and a lone layer or chain of such spins never quite orders. So the Monte Carlo's figure is only an estimate: the temperature at which the order spreads across the finite sample that was simulated, or across one of its layers. Whether and where the real crystal orders would depend on its anisotropy and on quantum fluctuations, which are left out. The Curie–Weiss temperature is −5.7 K for these classical spins.", "With the same couplings, quantum spins that all had one S would have mean-field and Curie–Weiss temperatures (S + 1)/S times as large as these classical ones. But the model's moments differ in size, and if the real spins do too, no such factor holds.", "The remaining notes are on the crystal's structure and ground state.", "The magnetic order is undecided, since the lowest states are too close to rank with confidence."]}, "run_times": {"this_property": ["r²SCAN+U single point, 5 runs (18 atoms, 12 k-points, spin-polarised): 2.0 to 4.7 min each on 16 vCPUs (AMD EPYC), summing to 17 min.", "r²SCAN+U single point, 8 runs (spin-polarised): from 32 s (9 atoms, 3×3×3 k-mesh) to 2.3 min (18 atoms, 12 k-points) on 4 vCPUs (AMD EPYC), summing to 11 min.", "r²SCAN+U single point, with its SCF unconverged, 3 runs (18 atoms, 12 k-points, spin-polarised): 5.0 to 11 min each on 4 vCPUs (AMD EPYC), summing to 23 min.", "UppASD, classical Heisenberg Monte Carlo temperature scan with the model's ground state (2 spins and 13 couplings per cell, supercells of some thousands of spins): 67 s on 16 vCPUs (AMD EPYC).", "Together these used 7.0 vCPU-hours."]}}